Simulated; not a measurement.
{"series": "Core levels after adsorption of Ru(EtCp)2 on monoclinic ZrO₂(-111)", "what_changes": "how the surface is ended", "about": "These values are gathered from the members' own records, and the series may have further members that aren't given here. A pair of members is compared in the methods that have both. The methods disagree on it if two put it in opposite orders, each by more than any stated margin, and it's otherwise too close to tell if one is within that margin. Signs are counted likewise. A percentage is null where the mean size is within the margin. Agreement between methods doesn't show that they're right.", "quantities": [{"quantity": "Ru 3d5/2 binding energy from the clean face's vacuum level, in eV", "methods_and_checks": ["Plane-wave PAW DFT in VASP 6.6.1, as the difference of total energies with and without a core hole, corrected on a surface for the hole's periodic images. Each functional takes the same structure, which r²SCAN+rVV10 in our DFT code relaxed, mostly from a learned potential's proposal. Each element's binding energies are tied to one measured line, so the functionals' agreement on their size shows little, and it's their changes between members that test them. The runs have a frozen core, and on our test molecules r²SCAN's 2p shifts of Al, Si, P and S were on average 6 to 7% larger than all-electron PySCF's, by up to 0.6 eV, and some metals' were off by as large a share or more. A small shift whose initial- and final-state parts nearly cancel can be off by a larger one. A member with unlike atoms of an element gives the sort that its note names. Unless the quantity names an element, that atom can be of another element from one member to the next, as the one that binds comes first. Outside metals each face has its own zero, its vacuum level, so a change of binding energy between faces includes that of their potentials, and spectra wouldn't show it as it stands. Members can differ in their site and coverage, and their own records have the known errors."], "members": [{"member": "bare monoclinic ZrO₂(-111)", "note": "3d5/2 of Ru in Ru(EtCp)2, bonded to 10 C; its sort is unchecked against measurements", "r²SCAN": 285.59, "HSE06": 285.6, "PBEsol": 285.47}, {"member": "hydroxylated monoclinic ZrO₂(-111), with 4.5 bridging OH per nm²", "note": "3d5/2 of Ru in Ru(EtCp)2, bonded to 10 C; its sort is unchecked against measurements", "r²SCAN": 285.04, "HSE06": 285.05, "PBEsol": 284.92}], "agreement": {"margin": 0.1, "all methods": {"on_each_member's_sign": {"agree": 2, "disagree": 0}, "on_each_pair's_order": {"agree": 1, "disagree": 0}}, "HSE06 against r²SCAN": {"on_each_member's_sign": {"agree": 2, "disagree": 0}, "on_each_pair's_order": {"agree": 1, "disagree": 0}, "mean_difference": 0.01, "mean_absolute_difference_as_percent_of_the_mean_size": 0.0, "mean_absolute_difference_in_changes_between_members_as_percent_of_their_mean_size": 0.0}, "PBEsol against r²SCAN": {"on_each_member's_sign": {"agree": 2, "disagree": 0}, "on_each_pair's_order": {"agree": 1, "disagree": 0}, "mean_difference": -0.12, "mean_absolute_difference_as_percent_of_the_mean_size": 0.0, "mean_absolute_difference_in_changes_between_members_as_percent_of_their_mean_size": 0.0}}}, {"quantity": "shift from free Ru(EtCp)2's Ru bonded to 10 C, in eV", "methods_and_checks": ["Plane-wave PAW DFT in VASP 6.6.1, as the difference of total energies with and without a core hole, corrected on a surface for the hole's periodic images. Each functional takes the same structure, which r²SCAN+rVV10 in our DFT code relaxed, mostly from a learned potential's proposal. Each element's binding energies are tied to one measured line, so the functionals' agreement on their size shows little, and it's their changes between members that test them. The runs have a frozen core, and on our test molecules r²SCAN's 2p shifts of Al, Si, P and S were on average 6 to 7% larger than all-electron PySCF's, by up to 0.6 eV, and some metals' were off by as large a share or more. A small shift whose initial- and final-state parts nearly cancel can be off by a larger one. A member with unlike atoms of an element gives the sort that its note names. Unless the quantity names an element, that atom can be of another element from one member to the next, as the one that binds comes first. Outside metals each face has its own zero, its vacuum level, so a change of binding energy between faces includes that of their potentials, and spectra wouldn't show it as it stands. Members can differ in their site and coverage, and their own records have the known errors."], "members": [{"member": "bare monoclinic ZrO₂(-111)", "note": "3d5/2 of Ru in Ru(EtCp)2, bonded to 10 C; counted from free Ru(EtCp)2's Ru bonded to 10 C; its sort is unchecked against measurements", "r²SCAN": 0.1, "HSE06": 0.11, "PBEsol": 0.04}, {"member": "hydroxylated monoclinic ZrO₂(-111), with 4.5 bridging OH per nm²", "note": "3d5/2 of Ru in Ru(EtCp)2, bonded to 10 C; counted from free Ru(EtCp)2's Ru bonded to 10 C; its sort is unchecked against measurements", "r²SCAN": -0.44, "HSE06": -0.43, "PBEsol": -0.51}], "agreement": {"margin": 0.1, "all methods": {"on_each_member's_sign": {"agree": 1, "disagree": 0, "too_close_to_tell": 1}, "on_each_pair's_order": {"agree": 1, "disagree": 0}}, "HSE06 against r²SCAN": {"on_each_member's_sign": {"agree": 1, "disagree": 0, "too_close_to_tell": 1}, "on_each_pair's_order": {"agree": 1, "disagree": 0}, "mean_difference": 0.01, "mean_absolute_difference_as_percent_of_the_mean_size": 3.7, "mean_absolute_difference_in_changes_between_members_as_percent_of_their_mean_size": 0.0}, "PBEsol against r²SCAN": {"on_each_member's_sign": {"agree": 1, "disagree": 0, "too_close_to_tell": 1}, "on_each_pair's_order": {"agree": 1, "disagree": 0}, "mean_difference": -0.065, "mean_absolute_difference_as_percent_of_the_mean_size": 24.1, "mean_absolute_difference_in_changes_between_members_as_percent_of_their_mean_size": 1.9}}}, {"quantity": "C 1s binding energy from the clean face's vacuum level, in eV", "methods_and_checks": ["Plane-wave PAW DFT in VASP 6.6.1, as the difference of total energies with and without a core hole, corrected on a surface for the hole's periodic images. Each functional takes the same structure, which r²SCAN+rVV10 in our DFT code relaxed, mostly from a learned potential's proposal. Each element's binding energies are tied to one measured line, so the functionals' agreement on their size shows little, and it's their changes between members that test them. The runs have a frozen core, and on our test molecules r²SCAN's 2p shifts of Al, Si, P and S were on average 6 to 7% larger than all-electron PySCF's, by up to 0.6 eV, and some metals' were off by as large a share or more. A small shift whose initial- and final-state parts nearly cancel can be off by a larger one. A member with unlike atoms of an element gives the sort that its note names. Unless the quantity names an element, that atom can be of another element from one member to the next, as the one that binds comes first. Outside metals each face has its own zero, its vacuum level, so a change of binding energy between faces includes that of their potentials, and spectra wouldn't show it as it stands. Members can differ in their site and coverage, and their own records have the known errors."], "members": [{"member": "bare monoclinic ZrO₂(-111)", "note": "1s of C in Ru(EtCp)2, bonded to H, 2 C and Ru, and to Zr of the surface; its sort is unchecked against measurements", "r²SCAN": 289.83, "HSE06": 289.92, "PBEsol": 289.91}, {"member": "hydroxylated monoclinic ZrO₂(-111), with 4.5 bridging OH per nm²", "note": "1s of C in Ru(EtCp)2, bonded to H, 2 C and Ru, and to Zr of the surface; its sort is unchecked against measurements", "r²SCAN": 289.18, "HSE06": 289.28, "PBEsol": 289.27}], "agreement": {"margin": 0.1, "all methods": {"on_each_member's_sign": {"agree": 2, "disagree": 0}, "on_each_pair's_order": {"agree": 1, "disagree": 0}}, "HSE06 against r²SCAN": {"on_each_member's_sign": {"agree": 2, "disagree": 0}, "on_each_pair's_order": {"agree": 1, "disagree": 0}, "mean_difference": 0.095, "mean_absolute_difference_as_percent_of_the_mean_size": 0.0, "mean_absolute_difference_in_changes_between_members_as_percent_of_their_mean_size": 1.5}, "PBEsol against r²SCAN": {"on_each_member's_sign": {"agree": 2, "disagree": 0}, "on_each_pair's_order": {"agree": 1, "disagree": 0}, "mean_difference": 0.085, "mean_absolute_difference_as_percent_of_the_mean_size": 0.0, "mean_absolute_difference_in_changes_between_members_as_percent_of_their_mean_size": 1.5}}}, {"quantity": "shift from free Ru(EtCp)2's C bonded to H, 2 C and Ru, in eV", "methods_and_checks": ["Plane-wave PAW DFT in VASP 6.6.1, as the difference of total energies with and without a core hole, corrected on a surface for the hole's periodic images. Each functional takes the same structure, which r²SCAN+rVV10 in our DFT code relaxed, mostly from a learned potential's proposal. Each element's binding energies are tied to one measured line, so the functionals' agreement on their size shows little, and it's their changes between members that test them. The runs have a frozen core, and on our test molecules r²SCAN's 2p shifts of Al, Si, P and S were on average 6 to 7% larger than all-electron PySCF's, by up to 0.6 eV, and some metals' were off by as large a share or more. A small shift whose initial- and final-state parts nearly cancel can be off by a larger one. A member with unlike atoms of an element gives the sort that its note names. Unless the quantity names an element, that atom can be of another element from one member to the next, as the one that binds comes first. Outside metals each face has its own zero, its vacuum level, so a change of binding energy between faces includes that of their potentials, and spectra wouldn't show it as it stands. Members can differ in their site and coverage, and their own records have the known errors."], "members": [{"member": "bare monoclinic ZrO₂(-111)", "note": "1s of C in Ru(EtCp)2, bonded to H, 2 C and Ru, and to Zr of the surface; counted from free Ru(EtCp)2's C bonded to H, 2 C and Ru (the one at 289.88 eV in r²SCAN, 1.43, 1.43 and 2.18 Å from its heavy neighbours); its sort is unchecked against measurements", "r²SCAN": -0.05, "HSE06": -0.04, "PBEsol": -0.1}, {"member": "hydroxylated monoclinic ZrO₂(-111), with 4.5 bridging OH per nm²", "note": "1s of C in Ru(EtCp)2, bonded to H, 2 C and Ru, and to Zr of the surface; counted from free Ru(EtCp)2's C bonded to H, 2 C and Ru (the one at 289.87 eV in r²SCAN, 1.43, 1.43 and 2.18 Å from its heavy neighbours); its sort is unchecked against measurements", "r²SCAN": -0.69, "HSE06": -0.68, "PBEsol": -0.73}], "agreement": {"margin": 0.1, "all methods": {"on_each_member's_sign": {"agree": 1, "disagree": 0, "too_close_to_tell": 1}, "on_each_pair's_order": {"agree": 1, "disagree": 0}}, "HSE06 against r²SCAN": {"on_each_member's_sign": {"agree": 1, "disagree": 0, "too_close_to_tell": 1}, "on_each_pair's_order": {"agree": 1, "disagree": 0}, "mean_difference": 0.01, "mean_absolute_difference_as_percent_of_the_mean_size": 2.7, "mean_absolute_difference_in_changes_between_members_as_percent_of_their_mean_size": 0.0}, "PBEsol against r²SCAN": {"on_each_member's_sign": {"agree": 1, "disagree": 0, "too_close_to_tell": 1}, "on_each_pair's_order": {"agree": 1, "disagree": 0}, "mean_difference": -0.045, "mean_absolute_difference_as_percent_of_the_mean_size": 12.2, "mean_absolute_difference_in_changes_between_members_as_percent_of_their_mean_size": 1.6}}}, {"quantity": "shift from free Ru(EtCp)2's C bonded to 3 C and Ru, in eV", "methods_and_checks": ["Plane-wave PAW DFT in VASP 6.6.1, as the difference of total energies with and without a core hole, corrected on a surface for the hole's periodic images. Each functional takes the same structure, which r²SCAN+rVV10 in our DFT code relaxed, mostly from a learned potential's proposal. Each element's binding energies are tied to one measured line, so the functionals' agreement on their size shows little, and it's their changes between members that test them. The runs have a frozen core, and on our test molecules r²SCAN's 2p shifts of Al, Si, P and S were on average 6 to 7% larger than all-electron PySCF's, by up to 0.6 eV, and some metals' were off by as large a share or more. A small shift whose initial- and final-state parts nearly cancel can be off by a larger one. A member with unlike atoms of an element gives the sort that its note names. Unless the quantity names an element, that atom can be of another element from one member to the next, as the one that binds comes first. Outside metals each face has its own zero, its vacuum level, so a change of binding energy between faces includes that of their potentials, and spectra wouldn't show it as it stands. Members can differ in their site and coverage, and their own records have the known errors."], "members": [{"member": "bare monoclinic ZrO₂(-111)", "note": "1s of C in Ru(EtCp)2, bonded to 3 C and Ru; counted from free Ru(EtCp)2's C bonded to 3 C and Ru; its sort is unchecked against measurements", "r²SCAN": 0.15, "HSE06": 0.15, "PBEsol": 0.1}, {"member": "hydroxylated monoclinic ZrO₂(-111), with 4.5 bridging OH per nm²", "note": "1s of C in Ru(EtCp)2, bonded to 3 C and Ru; counted from free Ru(EtCp)2's C bonded to 3 C and Ru; its sort is unchecked against measurements", "r²SCAN": -0.38, "HSE06": -0.37, "PBEsol": -0.43}], "agreement": {"margin": 0.1, "all methods": {"on_each_member's_sign": {"agree": 1, "disagree": 0, "too_close_to_tell": 1}, "on_each_pair's_order": {"agree": 1, "disagree": 0}}, "HSE06 against r²SCAN": {"on_each_member's_sign": {"agree": 2, "disagree": 0}, "on_each_pair's_order": {"agree": 1, "disagree": 0}, "mean_difference": 0.005, "mean_absolute_difference_as_percent_of_the_mean_size": 1.9, "mean_absolute_difference_in_changes_between_members_as_percent_of_their_mean_size": 1.9}, "PBEsol against r²SCAN": {"on_each_member's_sign": {"agree": 1, "disagree": 0, "too_close_to_tell": 1}, "on_each_pair's_order": {"agree": 1, "disagree": 0}, "mean_difference": -0.05, "mean_absolute_difference_as_percent_of_the_mean_size": 18.9, "mean_absolute_difference_in_changes_between_members_as_percent_of_their_mean_size": 0.0}}}, {"quantity": "shift from free Ru(EtCp)2's C bonded to 3 H and C, in eV", "methods_and_checks": ["Plane-wave PAW DFT in VASP 6.6.1, as the difference of total energies with and without a core hole, corrected on a surface for the hole's periodic images. Each functional takes the same structure, which r²SCAN+rVV10 in our DFT code relaxed, mostly from a learned potential's proposal. Each element's binding energies are tied to one measured line, so the functionals' agreement on their size shows little, and it's their changes between members that test them. The runs have a frozen core, and on our test molecules r²SCAN's 2p shifts of Al, Si, P and S were on average 6 to 7% larger than all-electron PySCF's, by up to 0.6 eV, and some metals' were off by as large a share or more. A small shift whose initial- and final-state parts nearly cancel can be off by a larger one. A member with unlike atoms of an element gives the sort that its note names. Unless the quantity names an element, that atom can be of another element from one member to the next, as the one that binds comes first. Outside metals each face has its own zero, its vacuum level, so a change of binding energy between faces includes that of their potentials, and spectra wouldn't show it as it stands. Members can differ in their site and coverage, and their own records have the known errors."], "members": [{"member": "bare monoclinic ZrO₂(-111)", "note": "1s of C in Ru(EtCp)2, bonded to 3 H and C; counted from free Ru(EtCp)2's C bonded to 3 H and C; its sort is unchecked against measurements", "r²SCAN": -0.24, "HSE06": -0.24, "PBEsol": -0.3}, {"member": "hydroxylated monoclinic ZrO₂(-111), with 4.5 bridging OH per nm²", "note": "1s of C in Ru(EtCp)2, bonded to 3 H and C; counted from free Ru(EtCp)2's C bonded to 3 H and C; its sort is unchecked against measurements", "r²SCAN": -0.4, "HSE06": -0.39, "PBEsol": -0.45}], "agreement": {"margin": 0.1, "all methods": {"on_each_member's_sign": {"agree": 2, "disagree": 0}, "on_each_pair's_order": {"agree": 1, "disagree": 0}}, "HSE06 against r²SCAN": {"on_each_member's_sign": {"agree": 2, "disagree": 0}, "on_each_pair's_order": {"agree": 1, "disagree": 0}, "mean_difference": 0.005, "mean_absolute_difference_as_percent_of_the_mean_size": 1.6, "mean_absolute_difference_in_changes_between_members_as_percent_of_their_mean_size": 6.3}, "PBEsol against r²SCAN": {"on_each_member's_sign": {"agree": 2, "disagree": 0}, "on_each_pair's_order": {"agree": 1, "disagree": 0}, "mean_difference": -0.055, "mean_absolute_difference_as_percent_of_the_mean_size": 17.2, "mean_absolute_difference_in_changes_between_members_as_percent_of_their_mean_size": 6.3}}}, {"quantity": "shift from free Ru(EtCp)2's C bonded to 2 H and 2 C, in eV", "methods_and_checks": ["Plane-wave PAW DFT in VASP 6.6.1, as the difference of total energies with and without a core hole, corrected on a surface for the hole's periodic images. Each functional takes the same structure, which r²SCAN+rVV10 in our DFT code relaxed, mostly from a learned potential's proposal. Each element's binding energies are tied to one measured line, so the functionals' agreement on their size shows little, and it's their changes between members that test them. The runs have a frozen core, and on our test molecules r²SCAN's 2p shifts of Al, Si, P and S were on average 6 to 7% larger than all-electron PySCF's, by up to 0.6 eV, and some metals' were off by as large a share or more. A small shift whose initial- and final-state parts nearly cancel can be off by a larger one. A member with unlike atoms of an element gives the sort that its note names. Unless the quantity names an element, that atom can be of another element from one member to the next, as the one that binds comes first. Outside metals each face has its own zero, its vacuum level, so a change of binding energy between faces includes that of their potentials, and spectra wouldn't show it as it stands. Members can differ in their site and coverage, and their own records have the known errors."], "members": [{"member": "bare monoclinic ZrO₂(-111)", "note": "1s of C in Ru(EtCp)2, bonded to 2 H and 2 C; counted from free Ru(EtCp)2's C bonded to 2 H and 2 C; its sort is unchecked against measurements", "r²SCAN": 0.04, "HSE06": 0.04, "PBEsol": -0.01}, {"member": "hydroxylated monoclinic ZrO₂(-111), with 4.5 bridging OH per nm²", "note": "1s of C in Ru(EtCp)2, bonded to 2 H and 2 C; counted from free Ru(EtCp)2's C bonded to 2 H and 2 C; its sort is unchecked against measurements", "r²SCAN": -0.5, "HSE06": -0.49, "PBEsol": -0.56}], "agreement": {"margin": 0.1, "all methods": {"on_each_member's_sign": {"agree": 1, "disagree": 0, "too_close_to_tell": 1}, "on_each_pair's_order": {"agree": 1, "disagree": 0}}, "HSE06 against r²SCAN": {"on_each_member's_sign": {"agree": 1, "disagree": 0, "too_close_to_tell": 1}, "on_each_pair's_order": {"agree": 1, "disagree": 0}, "mean_difference": 0.005, "mean_absolute_difference_as_percent_of_the_mean_size": 1.9, "mean_absolute_difference_in_changes_between_members_as_percent_of_their_mean_size": 1.9}, "PBEsol against r²SCAN": {"on_each_member's_sign": {"agree": 1, "disagree": 0, "too_close_to_tell": 1}, "on_each_pair's_order": {"agree": 1, "disagree": 0}, "mean_difference": -0.055, "mean_absolute_difference_as_percent_of_the_mean_size": 20.4, "mean_absolute_difference_in_changes_between_members_as_percent_of_their_mean_size": 1.9}}}, {"quantity": "shift from the substrate's own line, of a surface atom that the species has changed, in eV", "methods_and_checks": ["Plane-wave PAW DFT in VASP 6.6.1, as the difference of total energies with and without a core hole, corrected on a surface for the hole's periodic images. Each functional takes the same structure, which r²SCAN+rVV10 in our DFT code relaxed, mostly from a learned potential's proposal. Each element's binding energies are tied to one measured line, so the functionals' agreement on their size shows little, and it's their changes between members that test them. The runs have a frozen core, and on our test molecules r²SCAN's 2p shifts of Al, Si, P and S were on average 6 to 7% larger than all-electron PySCF's, by up to 0.6 eV, and some metals' were off by as large a share or more. A small shift whose initial- and final-state parts nearly cancel can be off by a larger one. A member with unlike atoms of an element gives the sort that its note names. Unless the quantity names an element, that atom can be of another element from one member to the next, as the one that binds comes first. Outside metals each face has its own zero, its vacuum level, so a change of binding energy between faces includes that of their potentials, and spectra wouldn't show it as it stands. Members can differ in their site and coverage, and their own records have the known errors."], "members": [{"member": "bare monoclinic ZrO₂(-111)", "note": "3d5/2 of surface Zr bonded to 6 O, and to C of the species; its sort is unchecked against measurements", "r²SCAN": 0.0, "HSE06": 0.05, "PBEsol": -0.02}, {"member": "hydroxylated monoclinic ZrO₂(-111), with 4.5 bridging OH per nm²", "note": "3d5/2 of surface Zr bonded to 6 O, and to C of the species; its sort is unchecked against measurements", "r²SCAN": -0.24, "HSE06": -0.22, "PBEsol": -0.22}], "agreement": {"margin": 0.1, "all methods": {"on_each_member's_sign": {"agree": 1, "disagree": 0, "too_close_to_tell": 1}, "on_each_pair's_order": {"agree": 1, "disagree": 0}}, "HSE06 against r²SCAN": {"on_each_member's_sign": {"agree": 1, "disagree": 0, "too_close_to_tell": 1}, "on_each_pair's_order": {"agree": 1, "disagree": 0}, "mean_difference": 0.035, "mean_absolute_difference_as_percent_of_the_mean_size": 29.2, "mean_absolute_difference_in_changes_between_members_as_percent_of_their_mean_size": 12.5}, "PBEsol against r²SCAN": {"on_each_member's_sign": {"agree": 1, "disagree": 0, "too_close_to_tell": 1}, "on_each_pair's_order": {"agree": 1, "disagree": 0}, "mean_difference": 0.0, "mean_absolute_difference_as_percent_of_the_mean_size": 16.7, "mean_absolute_difference_in_changes_between_members_as_percent_of_their_mean_size": 16.7}}}]}